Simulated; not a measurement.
{"formula": "CaGa2MoO6", "space_group": "C2/c", "property": "band gap and magnetic moments under pressure", "method": {"name": "r²SCAN+U (U = 2.7 eV on Mo), from cells of slightly less and more volume with the shape and atoms relaxed, at 0 K", "program": "dft", "known_error": "In our tests of r²SCAN on nine mostly stiff crystals without moments, the gap's dE/d ln V was on average 1.0 eV from the measured one and its dE/dP 7 meV per GPa, though a soft crystal's error per GPa can be many times that, and those tests say nothing of a magnet's slopes."}, "notes": ["The remaining notes are on the crystal's structure and ground state.", "The gap in r²SCAN+U may be too narrow, but a U on Mo or W can also open a gap in a crystal that is really a metal.", "r²SCAN+U can choose the wrong magnetic order, or give one to a crystal that really has none."], "caution": "Some of these results are doubtful; see the notes after them.", "structure": {"cell": {"a": 9.644, "b": 9.565, "c": 5.421, "beta": 98.72}, "sites": [["Ca", "4e", 0, 0.0893, 0.25], ["Ga", "8f", 0.187, 0.4089, 0.2988], ["Mo", "4e", 0, 0.7227, 0.25], ["O", "8f", 0.1054, 0.2729, 0.0902], ["O", "8f", 0.1214, 0.1125, 0.646], ["O", "8f", 0.139, 0.4242, 0.6224]], "relaxed_in": "r²SCAN+U (U = 2.7 eV on Mo)", "starting_structure": "a calculated one from the Alexandria database"}, "values": {"gap_slope_with_pressure_meV_per_GPa": 5.2, "gap_slope_with_log_volume_eV": -0.82, "least_direct_gap_slope_with_log_volume_eV": -0.82, "log_moment_slope_with_log_volume": 0.25, "hydrostatic_bulk_modulus_GPa": 157}, "ground_state": {"method": "r²SCAN+U", "program": "dft", "energy_above_hull_meV_per_atom": 57, "band_gap_eV": 1.59, "magnetic_order": "antiferromagnetic"}, "notes_on_the_results": {"notes": ["With 2% less and more volume (steps of 0.02 in ln V), and the shape and atoms relaxed, in the same magnetic order, the pressure changes by +3.28 and −3.01 GPa, which is a bulk modulus of 157 GPa. Each 1% of volume changes a by 0.37%, b by 0.39% and c by 0.24%, and the angles too.", "The r²SCAN+U gap changes by +16 meV when squeezed and by −17 meV when stretched, so dE/d ln V is −0.82 eV and dE/dP is 5.2 meV per GPa.", "The least direct gap changes by +16 meV when squeezed and by −17 meV when stretched, so its dE/d ln V is −0.82 eV and its dE/dP is 5.2 meV per GPa.", "The integral of the spin density's size, which is 0.22 μB per atom, changes by −0.48% when squeezed and by +0.50% when stretched, so d ln m/d ln V is 0.25.", "A slope of under 1 eV in the volume is within the method's error, so even its sign is unsure."]}, "run_times": {"this_property": ["r²SCAN+U relaxation in a fixed cell, 7 runs (20 atoms, 160 k-points, spin-polarised): from 53 s (2 steps) to 1.8 min (5 steps) on 16 vCPUs (AMD EPYC), summing to 9.4 min.", "r²SCAN+U single point with band energies, 3 runs (20 atoms, 160 k-points, spin-polarised): from 43 s (bands at 58 k-points) to 49 s (bands at 52 k-points) on 16 vCPUs (AMD EPYC), summing to 2.3 min.", "Together these used 3.1 vCPU-hours."]}}